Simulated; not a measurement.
{"formula": "CuBS2", "space_group": "P2_1", "property": "Seebeck coefficient against doping and temperature", "of": {"carriers": "holes"}, "method": {"name": "Boltzmann equation at a constant relaxation time, on HSE06's bands with spin–orbit coupling, as our own script fitted them to its levels and r²SCAN's", "program": "The DFT code and BoltzTraP2 26.3.1", "known_error": "In our only tests with gaps over 1 eV in r²SCAN, on three oxides and TiCoSb, whose gaps reach 2.2 eV, it fell short of all 14 measured coefficients, typically by a third."}, "notes": ["BoltzTraP2 interpolated the bands from 595 k-points that symmetry leaves distinct, and misses further points near the edges by about 1 meV.", "Each mass is that of one parabolic band with as many holes and the same conductivity or Seebeck coefficient.", "The values without an axis are for grains of all orientations side by side. In so low a symmetry the axes are the conductivity's principal ones, which are found anew at each doping and temperature.", "While one sign of carrier conducts, the coefficient depends on how the relaxation time changes with energy, and not on its length. The second set of values has scattering in proportion to the density of states, which in doped crystals missed measurements by more, nearly always falling short, and sometimes had the wrong sign.", "Doping only moves the Fermi level in the static crystal's bands, which is crude at 10²¹ per cm³. Phonon drag and polarons are left out, and whether the crystal can be so doped or so heated isn't calculated.", "The remaining notes are on the crystal's structure and ground state.", "r²SCAN puts Cu's and Ag's filled d levels too high, so such a compound's gap is typically 0.6 to 1.1 eV too narrow, and can close."], "caution": "Some of these results are doubtful; see the notes after them.", "structure": {"cell": {"a": 3.927, "b": 4.74, "c": 6.786, "beta": 91.99}, "sites": [["Cu", "2a", 0.2232, 0, 0.1465], ["B", "2a", 0.0788, 0.1446, 0.63], ["S", "2a", 0.1968, 0.3287, 0.3977], ["S", "2a", 0.2686, 0.2554, 0.8613]], "relaxed_in": "r²SCAN", "starting_structure": "a calculated one from the Alexandria database"}, "values": {"net_doping_per_cm3": [1e+18, 1e+19, 1e+20, 1e+21], "seebeck_coefficient_microvolt_per_K": {"300 K": [691, 493, 298, 125], "600 K": [778, 580, 382, 192], "900 K": [822, 624, 426, 231]}, "seebeck_coefficient_with_scattering_by_density_of_states_microvolt_per_K": {"300 K": [610, 413, 226, 85], "600 K": [730, 532, 337, 162], "900 K": [791, 592, 395, 208]}, "seebeck_coefficient_by_axis_microvolt_per_K": {"best conducting": {"300 K": [691, 493, 298, 121], "600 K": [770, 571, 374, 181], "900 K": [842, 644, 446, 249]}, "second": {"300 K": [707, 509, 315, 142], "600 K": [800, 602, 404, 213], "900 K": [809, 610, 412, 216]}, "third": {"300 K": [670, 472, 278, 104], "600 K": [757, 559, 362, 174], "900 K": [807, 609, 411, 219]}}, "conductivity_over_relaxation_time_1e18_per_ohm_m_s": {"300 K": [0.016, 0.16, 1.6, 14], "600 K": [0.013, 0.13, 1.3, 13], "900 K": [0.012, 0.12, 1.2, 12]}, "conductivity_over_relaxation_time_by_axis_1e18_per_ohm_m_s": {"best conducting": {"300 K": [0.02, 0.2, 2.0, 18], "600 K": [0.017, 0.17, 1.7, 15], "900 K": [0.015, 0.15, 1.5, 15]}, "second": {"300 K": [0.015, 0.15, 1.5, 15], "600 K": [0.015, 0.15, 1.5, 15], "900 K": [0.014, 0.14, 1.4, 14]}, "third": {"300 K": [0.012, 0.12, 1.2, 9.3], "600 K": [0.0086, 0.086, 0.85, 7.5], "900 K": [0.0072, 0.072, 0.71, 6.6]}}, "fermi_level_below_the_valence_band_top_eV": {"300 K": [-0.14, -0.08, -0.01, 0.07], "600 K": [-0.34, -0.22, -0.1, 0.04], "900 K": [-0.56, -0.38, -0.2, -0.01]}, "conductivity_mass_in_electron_masses": {"300 K": [1.8, 1.8, 1.8, 2.0], "600 K": [2.1, 2.1, 2.1, 2.2], "900 K": [2.3, 2.3, 2.3, 2.4]}, "seebeck_mass_in_electron_masses": {"300 K": [4.6, 4.6, 4.7, 4.7], "600 K": [4.5, 4.5, 4.5, 4.5], "900 K": [4.2, 4.3, 4.2, 4.2]}, "highest_power_factor_over_relaxation_time_1e10_W_per_m_K2_s": {"300 K": 23, "600 K": 46, "900 K": 62}, "doping_at_that_power_factor_per_cm3": {"300 K": 7e+20, "600 K": 1e+21, "900 K": 1e+21}, "seebeck_coefficient_at_that_power_factor_microvolt_per_K": {"300 K": 151, "600 K": 192, "900 K": 231}, "gap_of_these_bands_eV": 1.96}, "ground_state": {"method": "r²SCAN", "program": "dft", "energy_above_hull_meV_per_atom": 68, "magnetic_order": "none"}, "notes_on_the_results": {"notes": ["The bands are r²SCAN's, corrected by a fit to HSE06's own levels at 65 k-points. Near the edges the fit misses a point that is left out of it by about 5 meV, on average.", "The bands have a gap of 1.96 eV, against a gap of 1.18 eV in r²SCAN with spin–orbit coupling.", "Within 0.3 eV of their top, the valence bands have maxima at a point near k = (0.05, 0.31, 0.13) (4 valleys, in one spin–orbit branch), at a point near k = (0.05, 0.32, 0.15) (4 valleys, in one spin–orbit branch, 0.02 eV lower), at a point near k = (0.03, 0.02, −0.5) (2 valleys, in one spin–orbit branch, 0.04 eV lower), at a point near k = (0.09, 0.5, −0.48) (2 valleys, in one spin–orbit branch, 0.16 eV lower) and further off at other points. Here k is in the reciprocal axes of the conventional cell. Valleys with a barrier of under 15 meV between them count as one. Where the coupling parts the spins, a valley that is named for a point may lie beside it.", "The highest power factor is sought among the dopings of 10¹⁷ to 10²¹ per cm³ that give the coefficient the carriers' own sign, and leave the Fermi level within 0.5 eV of the gap. At 600 and 900 K it is still rising at one of those limits.", "The remaining notes are on the crystal's structure and ground state.", "The crystal lies 68 meV per atom above another structure of this formula, one from the Materials Project in space group I-42d."]}, "run_times": {"this_property": ["r²SCAN+SOC single point with band energies, 8 runs (8 atoms, 72 k-points): from 10 s (bands at 17 k-points) to 23 s (bands at 104 k-points) on 16 vCPUs, summing to 2.2 min.", "Gaussian-process model of a hybrid's correction to the bands, 3 runs: 3 to 6 s each on 4 vCPUs (AMD EPYC), summing to 13 s.", "HSE06+SOC single point with band energies, 2 runs (8 atoms, 40 k-points, light settings): 73 s (bands at 20 k-points) and 77 s (bands at 28 k-points) on 16 vCPUs (AMD EPYC).", "BoltzTraP2, band interpolation and Boltzmann transport (8 atoms, 12 bands, 595 irreducible k-points): 10 s on 4 vCPUs (AMD EPYC).", "BoltzTraP2, band interpolation and search for valleys (8 atoms, 12 bands, 595 irreducible k-points): 7 s on 4 vCPUs (AMD EPYC).", "Together these used 77 vCPU-minutes."]}}